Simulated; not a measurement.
{"formula": "Pt2PdGa", "space_group": "Fmmm", "property": "electric field gradients and quadrupole couplings", "method": {"name": "r²SCAN", "program": "our DFT code", "known_error": "These runs use's own PAW data, which differ from the ground state's."}, "notes": ["The gradients are for atoms at rest. Vzz is the tensor's principal value of largest size. A coupling is the size of eQVzz/h, for the isotope's tabulated quadrupole moment Q (Stone, IAEA, INDC(NDS)-0833, 2021). A site's number counts its element's sites in the structure's order.", "Spin–orbit coupling is left out, which can move the gradients at and beside Pt. In our tests it moved some heavy elements' by next to nothing, and Bi's in Bi₂Se₃ by over half."], "caution": "Some of these results are doubtful; see the notes after them.", "structure": {"cell": {"a": 7.638, "b": 7.8, "c": 7.992}, "sites": [["Pt", "8f", 0.25, 0.25, 0.25], ["Pt", "8h", 0, 0.2034, 0], ["Pd", "8g", 0.3014, 0, 0], ["Ga", "8i", 0, 0, 0.2464]], "relaxed_in": "r²SCAN", "starting_structure": "a calculated one from the Alexandria database"}, "values": {"sites": {"Pt1": {"Vzz_1e21_V_per_m2": -13.6, "asymmetry": 0.02, "Vzz_axis": "along c"}, "Pt2": {"Vzz_1e21_V_per_m2": -10.0, "asymmetry": 0.43, "Vzz_axis": "along a"}, "Pd": {"Vzz_1e21_V_per_m2": 4.79, "asymmetry": 0.8, "isotope": "105Pd", "quadrupole_coupling_size_MHz": 76.4, "highest_NQR_line_MHz": 20.9}, "Ga": {"Vzz_1e21_V_per_m2": -4.0, "asymmetry": 0.44, "isotope": "69Ga", "quadrupole_coupling_size_MHz": 16.5, "highest_NQR_line_MHz": 8.54}}}, "ground_state": {"method": "r²SCAN", "program": "our DFT code", "energy_above_hull_meV_per_atom": 2, "magnetic_order": "none"}, "notes_on_the_results": {"notes": ["By Löwdin's projections in our DFT code, Pt1's d orbitals hold 9.01 electrons, and dxy + dx²−y² − (dxz + dyz)/2 − dz² is 0.00, with z along the axis of Vzz; Pt2's d orbitals hold 9.00 electrons, and dxy + dx²−y² − (dxz + dyz)/2 − dz² is −0.03, with z along the axis of Vzz. These counts move charge from anions to cations, so they compare only between sites with like neighbours, and to about 0.03 electron. A positive imbalance makes Vzz more positive, but uneven p orbitals, which aren't counted, often outweigh it.", "The gradient at Pt1, Pt2 and Pd is what is left of large parts that cancel. In our repeats of gradients over 0.3 × 10²¹ V/m² that passed our other checks, our DFT code's and VASP's sizes differed by over a quarter at 3 of 36 sites of Pd.", "At Pd and Ga, a coarser mesh of k-points may change the gradient by up to a quarter, or by 0.04 × 10²¹ V/m² where it is small.", "We haven't compared a gradient at Pt1 and Pt2 with measurement, so the known error doesn't cover it.", "Where the asymmetry is near 1, Vzz's sign and axis say little."]}, "run_times": {"this_property": ["Our DFT code, r²SCAN single point with electric field gradients (8 atoms, 15×15×15 k-mesh): 92 s on 4 vCPUs (Intel Xeon).", "Our DFT code, r²SCAN single point with electric field gradients on a coarser k-mesh as a check (8 atoms, 12×12×12 k-mesh): 52 s on 4 vCPUs (Intel Xeon).", "Our DFT code, r²SCAN single point (8 atoms, 9×9×9 k-mesh): 20 s on 4 vCPUs (AMD EPYC).", "Together these used 11 vCPU-minutes."]}}